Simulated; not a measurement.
{"formula": "BaTiF6", "space_group": "R-3m", "property": "doping limits", "method": {"name": "r²SCAN supercells of the charged native defects, at one k-point, corrected for their size, and set against HSE06's band edges", "program": "VASP 6.6.1, with our DFT code for the band edges and the permittivity, and pydefect 0.10.1 for the correction", "known_error": "Where two crystals' limits differed by 0.75 eV or more, the one with the lower value had reached the higher measured carrier density in 26 of 26 p-type pairs, mostly against three oxides, and 36 of 47 n-type ones, and in wide gaps the limits can be too hopeful by 0.7 eV or more."}, "notes": ["The limits are from vacancies of Ba, Ti and F; the vacancy of a whole TiF₆ ion; interstitial Ba, Ti and F; the antisites F on Ba, F on Ti, Ba on F, Ti on F and Ti on Ba. Net charges are in brackets, with any spin. With its electrons paired, each is taken at its usual charges, or, if it has none, at growing charges of both signs, up to one that is too great for it, and beyond 4 only as far as its ions' full charges lead. Unpaired electrons are tried where one of those states has a level for them. A listed state needn't be the defect's stable one anywhere in the gap, and at a high charge may include carriers that the host traps beside it. No molecular ion was calculated as an interstitial. The supercell has 64 atoms, and its images lie 9.8 Å apart. There, at one mean-value k-point, away from Γ, VASP relaxed 52 defect structures with PBEsol, and then, with r²SCAN, each defect's best at each charge that it held. A relaxation stops, often at its first step in the second functional, once it is predicted to gain under 4 meV more in the first or 8 meV in the second, and that gain is counted. One that runs out of steps may have up to 50 meV left. The size correction (after Kumagai and Oba) uses a static permittivity of 9.7 to 12.2 by axis.", "A limit is the Fermi level at which the first of these native defects costs nothing, and says nothing of whether a dopant dissolves or is shallow. The growth may be as rich in F as the element is at 0 K, and isn't limited by the hot gas.", "Aligned by the mean electrostatic potential, HSE06's valence-band top lies 1.05 eV below r²SCAN's, and its conduction-band bottom 0.65 eV above r²SCAN's, whose gap is 5.01 eV with the supercell's settings. HSE06 can make a gap this wide too narrow, and both limits too hopeful. In our tests the limits were up to 0.7 eV too hopeful in main-group oxides and nitrides, and the gaps fell shortest in salts, while those of titanates and a tantalate were about right. The chemical potentials are bounded by the crystal's competing phases, calculated in our DFT code with r²SCAN at 0 K. Any lower form of its own formula is ignored.", "The remaining notes are on the crystal's structure and ground state.", "The gap of a halide in r²SCAN is typically 25 to 35% too narrow, by our tests."], "structure": {"cell": {"a": 7.408, "c": 7.224}, "sites": [["Ba", "3a", 0, 0, 0], ["Ti", "3b", 0, 0, 0.5], ["F", "18h", 0.1163, 0.8837, 0.6562]], "relaxed_in": "r²SCAN", "starting_structure": "a calculated one from the Materials Project"}, "values": {"host_band_gap_eV": 6.71, "p_type_limit_above_valence_band_eV": null, "n_type_limit_below_conduction_band_eV": null, "growth_for_these_limits": "the best for each doping", "are_only_lower_bounds": true}, "ground_state": {"method": "r²SCAN", "program": "our DFT code", "energy_above_hull_meV_per_atom": 0, "magnetic_order": "none"}, "notes_on_the_results": {"notes": ["p-type limit: not settled, since the atoms didn't settle around one form of interstitial F (+) and the whole cell rearranged around Ti on F (5+), which might pin first. The structures that did settle put it at 0.33 eV or more, counted from the valence-band top into the gap. With the Fermi level at that value, the TiF₆ vacancy (2+) costs nothing. This is with chemical potentials, counted from the elements at 0 K, of −13.67 eV for Ba, −18.11 eV for Ti and 0.00 eV for F, in equilibrium with F₂ and solid TiF₄ from the Materials Project.", "In that growth, with the Fermi level at the valence-band top, the formation energies, in the order in which the donors would pin it, are −0.66 eV for the TiF₆ vacancy (2+), −0.32 eV for interstitial F (+), −0.28 eV for the F vacancy (+), −0.05 eV for Ti on Ba (2+), 8.18 eV for Ti on F (3+), 12.55 eV for Ti on F (2+, spin 1/2) and 19.23 eV for Ti on F (+). For interstitial Ba (2+), interstitial Ti (4+), Ba on F (3+), Ti on F (4+) and Ti on Ba (+) there is only a rough estimate from PBEsol, by which each would pin the Fermi level later. Around the TiF₆ vacancy (2+), its 2 nearest Ba (at first 3.61 Å away) move about 0.15 Å outwards, counted from where the ion's middle was.", "n-type limit: not settled, since a calculation gave no energy for the F vacancy (−), which might pin first. The structures that did settle put it at −0.48 eV or more, counted from the conduction-band bottom into the gap. Only with the Fermi level at that value would the Ba vacancy (2−) cost nothing. This is with chemical potentials, counted from the elements at 0 K, of −3.85 eV for Ba, −1.83 eV for Ti and −4.35 eV for F, in equilibrium with solid BaF₂ from the Materials Project and solid BaTiF₅ from our own calculations. The limit depends on how stable solid BaTiF₅ really is, for which only a predicted structure was used.", "In that growth, with the Fermi level at the conduction-band bottom, the formation energies, in the order in which the acceptors would pin it, are 0.97 eV for the Ba vacancy (2−), 3.11 eV for F on Ba (3−), 1.36 eV for interstitial F (−), 6.07 eV for the Ti vacancy (4−), 8.80 eV for the Ti vacancy (3−, spin 1/2), 6.23 eV for F on Ba (2−, spin 1/2), 16.36 eV for F on Ti (2−, spin 1/2), 10.97 eV for F on Ba (−) and 19.91 eV for F on Ti (−, spin 1). For F on Ti (3−) and F on Ti (4−) there is only a rough estimate from PBEsol, by which each would pin the Fermi level later. Around the Ba vacancy (2−), its 12 nearest F (at first 2.79 to 2.90 Å away) move about 0.15 Å outwards.", "F on Ba (+) and F on Ti (+) are left out, since each doesn't hold that charge here, and takes electrons from the valence band or from distant atoms. Ti on F (−) is left out, since it doesn't hold that charge here, and gives electrons to the conduction band or to distant atoms. Ba on F (+), F on Ti (5−), Ba on F (−) and Ba on F (3−) are left out, since each gave no energy, so a limit may in truth lie deeper in the gap. Whether a defect holds a charge was tested only in PBEsol or r²SCAN, so a state that is left out might be held with the Fermi level between r²SCAN's band edge and HSE06's. One of the runs for Ti on F (2+, spin 1/2) gave no usable energy, so a cheaper form may have been missed."]}, "run_times": {"this_property": ["Our DFT code, r²SCAN single point (8 atoms, 100 k-points): 6 s on 4 vCPUs (AMD EPYC).", "Our DFT code, HSE06 single point with band energies (8 atoms, 54 k-points, bands at 1 k-point): 15 s on 16 vCPUs (AMD EPYC).", "Our DFT code, r²SCAN single point with band energies (8 atoms, 160 k-points, bands at 4 k-points): 6 s on 4 vCPUs (AMD EPYC).", "Our DFT code, r²SCAN DFPT Γ-point phonons, permittivity and Born charges with their ground state (8 atoms, 100 k-points, further k-points of its own for the field's response): 16 s on 16 vCPUs (AMD EPYC).", "pydefect, finite-size charge corrections, 63 runs: 2 to 3 s each on 4 vCPUs, summing to 2.4 min.", "Its runs, timed or not, include those on the perfect crystal, and any on an element, but not those behind its hull of competing phases."]}}